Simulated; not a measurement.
{"formula": "Pt7SnSb2", "space_group": "I4/mmm", "property": "relaxed structure and formation energy", "method": {"name": "r²SCAN", "program": "our DFT code", "known_error": "On compounds other than oxides and halides in our tests, it missed measured formation enthalpies by 0.06 eV per atom and volumes by 1.6% on average. Its competing phases and elements may have used any of our builds. Put on one zero, their energies agreed within 0.13 meV per atom in nine of ten, but about one magnetic run in fifty ended in another state."}, "notes": ["A learned potential took the relaxation's first steps, and DFT finished it. No distortion of lower symmetry was looked for, except any that an order of spins or orbitals brings, so the crystal may be unstable against one.", "The values with spin–orbit coupling rest on a further run, with no atom moved. All the others leave it out. In our tests on six compounds, our DFT code and VASP differed by 0.01 eV per atom on average in the coupling's effect on the formation energy.", "The hull is built from a list of measured and predicted phases of these elements, in the same method. Most of those were relaxed by a learned potential and then loosely by DFT, which in a few left the potential's cell as it was.", "In our tests the cohesive energies of 22 transition metals missed by 0.4 eV per atom on average, and a compound carries its elements' errors in proportion.", "The states at the Fermi level are averaged over about 0.1 eV.", "A label such as Pt1 counts that element's sites, in the structure's order.", "The formation energy is relative to fcc Pt, grey Sn and rhombohedral Sb.", "Our list of phases has no other structure of this formula, so none was compared.", "r²SCAN puts grey tin, the reference for Sn, about 0.1 eV per atom too far below white tin, the metal (against the real difference in Mehl et al., arXiv:2010.07168). So a metal's formation energy can be about 0.1 eV too high for each Sn atom, as our fit to measured intermetallics also finds, with a wide scatter. That changes its energy above the hull only where elemental Sn is a competing phase."], "structure": {"cell": {"a": 3.979, "c": 22.882}, "sites": [["Pt", "2a", 0, 0, 0], ["Pt", "4d", 0, 0.5, 0.25], ["Pt", "8g", 0, 0.5, 0.09], ["Sn", "2b", 0, 0, 0.5], ["Sb", "4e", 0, 0, 0.1687]], "relaxed_in": "r²SCAN", "before_relaxation": {"source": "a calculated one from the Alexandria database", "space_group": "I4/mmm", "cell": {"a": 4.004, "c": 23.14}, "sites": [["Pt", "2a", 0, 0, 0], ["Pt", "4d", 0, 0.5, 0.25], ["Pt", "8g", 0, 0.5, 0.0902], ["Sn", "2b", 0, 0, 0.5], ["Sb", "4e", 0, 0, 0.1687]]}}, "values": {"formation_energy_eV_per_atom": -0.345, "energy_above_hull_meV_per_atom": 15, "cohesive_energy_eV_per_atom": 5.16, "band_gap_eV": 0.0, "states_at_fermi_level_per_eV_per_atom": 0.21, "unenhanced_sommerfeld_coefficient_mJ_per_K2_per_mol_of_atoms": 0.49, "density_g_per_cm3": 15.84, "volume_Å3_per_atom": 18.11, "magnetic_order": "none", "formation_energy_with_spin_orbit_eV_per_atom": -0.293, "band_gap_with_spin_orbit_eV": 0.0, "states_at_fermi_level_with_spin_orbit_per_eV_per_atom": 0.21, "dimensions_of_bonding": 3, "is_polar": false, "nearest_neighbours_Å": {"Pt–Sb": 2.68, "Pt–Sn": 2.81}, "neighbours": {"Pt1": "4 Sn at 2.81 Å and 8 Pt at 2.86 Å [cuboctahedron]", "Pt2": "4 Sb at 2.72 Å and 4 Pt at 2.81 Å", "Pt3": "2 Sb at 2.68 Å, 6 Pt (4 at 2.81 and 2 at 2.86 Å) and 2 Sn at 2.86 Å", "Sn": "12 Pt (4 at 2.81 and 8 at 2.86 Å) [cuboctahedron]", "Sb": "8 Pt (4 at 2.68 and 4 at 2.72 Å) [distorted cube]"}, "shortest_distances_of_other_pairs_Å": {"Sn–Sn": 3.98, "Sb–Sb": 3.98}, "lowest_mixture_of_other_formulas": [{"formula": "Pt3Sn", "space_group": "Pm-3m", "share_of_atoms": 0.4, "formation_energy_eV_per_atom": -0.393, "structure_is_from": "the Materials Project"}, {"formula": "Pt5Sb2", "space_group": "Cmcm", "share_of_atoms": 0.35, "formation_energy_eV_per_atom": -0.302, "structure_is_by_analogy": true}, {"formula": "Pt3Sb2", "space_group": "R32", "share_of_atoms": 0.25, "formation_energy_eV_per_atom": -0.387, "structure_is_from": "our own calculations"}], "energy_above_that_mixture_meV_per_atom": 15}, "notes_on_the_results": {"notes": ["The relaxed crystal is itself among the listed phases, one from Alexandria.", "No lower state came from starting with parallel spins.", "Its electrons could fill whole bands, but these overlap the next by at least 1.51 eV."]}, "run_times": {"relaxation_and_ground_state": ["The learned potential PET-MAD, first guess at the structure, which DFT may not use (10 atoms): 15 s on 4 vCPUs (AMD EPYC).", "Our DFT code, r²SCAN single point, 5 runs (10 atoms): from 9 s (243 k-points, light settings) to 21 s (675 k-points) on 4 vCPUs (AMD EPYC), summing to 76 s.", "Our DFT code, r²SCAN relaxation (10 atoms, 200 k-points, 5 steps): 31 s on 4 vCPUs (AMD EPYC).", "Our DFT code, r²SCAN single point with band energies (10 atoms, 256 k-points, bands at 119 k-points): 11 s on 16 vCPUs (AMD EPYC).", "Our DFT code, r²SCAN single point with density of states (10 atoms, 144 k-points, 1,152-point k-mesh for the density of states): 33 s on 4 vCPUs (AMD EPYC).", "Our DFT code, r²SCAN+SOC single point with density of states (10 atoms, 144 k-points, 1,152-point k-mesh for the density of states): 28 s on 16 vCPUs (AMD EPYC).", "Together these used 21 vCPU-minutes."]}}